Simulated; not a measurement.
{"formula": "Zr3Sn2", "space_group": "P4/mbm", "property": "Mössbauer parameters", "of": {"nucleus": "119Sn"}, "method": {"name": "r²SCAN", "program": "dft", "known_error": "In our tests its isomer shifts missed 27 measured ones by 0.12 mm/s on average, and its splittings were typically a quarter off, and too large for tin(II)."}, "notes": ["The parameters are for atoms at rest. Velocities are for the γ ray of 23.87 keV. The splitting has the sign of eQVzz, for the excited level's tabulated quadrupole moment Q of −132 mb (Stone, IAEA, INDC(NDS)-0833, 2021).", "The isomer shift is against CaSnO₃ or SnO₂, from the density at the nucleus by a straight line that is fitted to the measured shifts of 27 sites. How well it ranks similar crystals hasn't been tested.", "Spin–orbit coupling is left out, which can move the gradients at and beside Sn. In our tests it moved some heavy elements' by next to nothing, and Bi's in Bi₂Se₃ by over half."], "values": {"sites": {"Sn": {"isomer_shift_mm_per_s": 1.71, "quadrupole_splitting_mm_per_s": -0.82, "Vzz_1e21_V_per_m2": 9.16, "asymmetry": 0.7, "Vzz_axis": "at right angles to c (towards a neighbouring Sn)"}}}, "structure": {"cell": {"a": 7.665, "c": 3.887}, "sites": [["Zr", "2a", 0, 0, 0], ["Zr", "4h", 0.1673, 0.6673, 0.5], ["Sn", "4g", 0.3653, 0.8653, 0]], "relaxed_in": "r²SCAN", "starting_structure": "a calculated one from the Alexandria database"}, "ground_state": {"method": "r²SCAN", "program": "dft", "energy_above_hull_meV_per_atom": 65, "magnetic_order": "none"}, "notes_on_the_results": {"notes": ["By Löwdin's projections, Sn's valence shell holds 1.30 s and 3.10 p electrons, of which the p orbital along the axis of Vzz holds 0.93 electrons, and the two across it 1.08 each on average. These counts move charge from anions to cations, so they compare only between sites with like neighbours, and to about 0.03 electron. In our tests an imbalance of under 0.2 electron followed the gradient poorly. In a few test crystals an s electron was worth about +3.6 mm/s of shift, and a p electron −0.4."]}, "run_times": {"this_property": ["r²SCAN single point with electric field gradients (10 atoms, 1,782 k-points): 12 s on 16 vCPUs (AMD EPYC).", "r²SCAN single point with electric field gradients (10 atoms, 784 k-points): 28 s on 4 vCPUs (Intel Xeon).", "r²SCAN single point (10 atoms, 400 k-points): 25 s on 4 vCPUs (Intel Xeon).", "Together these used 6.7 vCPU-minutes."]}}